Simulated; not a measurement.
{"formula": "K2GeF6", "space_group": "P6_3mc", "property": "piezoelectric response", "method": {"name": "r²SCAN, from the Berry phases and stresses of strained cells, the Born charges and the vibrations at Γ, at 0 K", "program": "dft", "known_error": "In our tests of r²SCAN on three crystals like wurtzite, d₃₃ was 2 to 20% from the measured one, and a soft crystal's coefficients, or those whose electrons' and atoms' parts largely cancel, can be much further off."}, "notes": ["The coefficients are the independent ones of one domain, in Voigt's notation, with x along a and y in the plane of a and b. e is for a held strain, and d for a free crystal. Both change sign in the inverted crystal.", "The remaining notes are on the crystal's structure and ground state.", "The gap of a halide in r²SCAN is typically 25 to 35% too narrow, by our tests."], "structure": {"cell": {"a": 5.696, "c": 9.26}, "sites": [["K", "2a", 0, 0, 0], ["K", "2b", "1/3", "2/3", 0.2237], ["Ge", "2b", "1/3", "2/3", 0.8402], ["F", "6c", 0.1811, 0.8189, 0.7327], ["F", "6c", 0.4817, 0.5183, 0.9546]], "relaxed_in": "r²SCAN", "starting_structure": "a calculated one from the Materials Project"}, "values": {"largest_longitudinal_e_C_per_m2": 0.12, "largest_longitudinal_d_pC_per_N": 1.9, "largest_shear_d_pC_per_N": 2.3, "size_of_hydrostatic_d_pC_per_N": 4.1, "largest_longitudinal_g_mV_m_per_N": 34.8, "largest_thickness_coupling_k2_percent": 0.6, "largest_shear_thickness_coupling_k2_percent": 0.1, "largest_clamped_film_e31f_C_per_m2": 0.07, "largest_harvesting_figure_GPa": 0.09, "e_C_per_m2": {"e15": 0.03, "e31": 0.12, "e33": 0.12}, "d_pC_per_N": {"d15": 2.3, "d31": 1.2, "d33": 1.7}, "elastic_constants_GPa": {"C11": 51.7, "C12": 19.5, "C13": 17.6, "C33": 45.9, "C44": 14.2}}, "ground_state": {"method": "r²SCAN", "program": "dft", "energy_above_hull_meV_per_atom": 0, "magnetic_order": "none"}, "notes_on_the_results": {"notes": ["The longitudinal e is largest in size along c, at +0.12 C/m². Of that, 0.00 comes from the electrons with the atoms held, and +0.12 from the atoms' shifts, to which the vibration at 338 cm⁻¹ (80% F and 20% Ge, by kinetic energy) gives +0.21.", "A plate's most nearly longitudinal thickness vibration has a coupling k² of up to 0.6%, with the plate's normal along any direction 15° from c. Along it, the static permittivity with the cell held is 6.1, and the stiffness against stretching is 46 GPa. A shear thickness vibration's k² is up to 0.1%, with the normal along any direction normal to c. Its motion is along (x, y, z) = (0.00, 0.00, 1.00) if the normal lies along x, with an e of 0.03 C/m² in size and a stiffness at zero field of 14.2 GPa. The static permittivity along that normal is 5.8.", "In a film that its substrate holds in the plane, the transverse coefficient e₃₁,f, which is the charge on its faces for a stretch in the plane, is up to 0.07 C/m² in size, with the film's normal along c. With that normal, e₃₁,f is +0.07 C/m² for any stretch in the plane. Of the +0.07, 0.00 comes from the electrons with the atoms held, and +0.07 from the atoms' shifts, to which the vibration at 125 cm⁻¹ (87% K, by kinetic energy) gives +0.17. The harvesting figure e₃₁,f²/ε is up to 0.09 GPa, with the normal along c, where the film's relative permittivity is 6.2.", "In size, the largest longitudinal d is 1.9 pC/N, along any direction 37° from c. The largest voltage coefficient g of a plate with electrodes on its faces, which is d over the free crystal's permittivity, both along its normal, is 34.8 mV m/N, along any direction 40° from c. The largest shear coefficient of any cut is 2.3 pC/N in size, with the field along any direction normal to c, and the shear in a plane that contains the field. The hydrostatic coefficient, which is the polarisation that an equal pressure on all sides gives, is 4.1 pC/N in size. For a field along the polar axis, in whichever sense gives the larger result, the least of the three principal strain coefficients is 1.2 pC/N, so the crystal swells in every direction."]}, "run_times": {"this_property": ["r²SCAN DFPT Γ-point phonons, permittivity and Born charges with their ground state (18 atoms, 48 k-points, further k-points of its own for the field's response): 4 s on one H100 GPU.", "r²SCAN single point with Berry-phase polarisation, 5 runs (18 atoms, 75 k-points): 7 to 42 s each on 4 vCPUs, summing to 94 s.", "Together these used 6.3 vCPU-minutes and 4 s of an H100."]}}